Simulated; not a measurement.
{"formula": "Sc2PdIn", "space_group": "P4/mmm", "property": "relaxed structure and formation energy", "method": {"name": "r²SCAN", "program": "dft", "known_error": "On alloys and other crystals with few anions or none in our tests, it missed measured formation enthalpies by 0.05 eV per atom and volumes by 1.5% on average. Its competing phases and elements may have used any of our builds. Put on one zero, their energies agreed within 0.13 meV per atom in nine of ten, but about one magnetic run in fifty ended in another state."}, "notes": ["A learned potential took the relaxation's first steps, and DFT finished it. No distortion of lower symmetry was looked for, except any that an order of spins or orbitals brings, so the crystal may be unstable against one.", "The hull is built from a list of measured and predicted phases of these elements, in the same method. Most of those were relaxed by a learned potential and then loosely by DFT, which in a few left the potential's cell as it was.", "In our tests the cohesive energies of 22 transition metals missed by 0.4 eV per atom on average, and a compound carries its elements' errors in proportion.", "The states at the Fermi level are averaged over about 0.1 eV.", "The formation energy is relative to hcp Sc (ferromagnetic in r²SCAN, unlike the real metal; the moments lower that metal by about 40 meV per Sc atom), fcc Pd (ferromagnetic in r²SCAN, unlike the real metal; the moments lower that metal by about 10 meV per Pd atom) and tetragonal In."], "structure": {"cell": {"a": 4.778, "c": 3.522}, "sites": [["Sc", "2e", 0, 0.5, 0.5], ["Pd", "1a", 0, 0, 0], ["In", "1c", 0.5, 0.5, 0]], "relaxed_in": "r²SCAN", "before_relaxation": {"source": "a calculated one from the Alexandria database", "space_group": "P4/mmm", "cell": {"a": 4.732, "c": 3.631}, "sites": [["Sc", "2e", 0, 0.5, 0.5], ["Pd", "1a", 0, 0, 0], ["In", "1c", 0.5, 0.5, 0]]}}, "values": {"formation_energy_eV_per_atom": -0.668, "energy_above_hull_meV_per_atom": 87, "cohesive_energy_eV_per_atom": 4.31, "band_gap_eV": 0.0, "states_at_fermi_level_per_eV_per_atom": 0.57, "unenhanced_sommerfeld_coefficient_mJ_per_K2_per_mol_of_atoms": 1.35, "density_g_per_cm3": 6.42, "volume_Å3_per_atom": 20.11, "magnetic_order": "none", "dimensions_of_bonding": 3, "is_polar": false, "nearest_neighbours_Å": {"Sc–In": 2.97, "Sc–Pd": 2.97}, "neighbours": {"Sc": "4 Pd at 2.97 Å, 4 In at 2.97 Å and 6 Sc (4 at 3.38 and 2 at 3.52 Å)", "Pd": "8 Sc at 2.97 Å and 4 In at 3.38 Å", "In": "8 Sc at 2.97 Å and 4 Pd at 3.38 Å"}, "shortest_distances_of_other_pairs_Å": {"Pd–Pd": 3.52, "In–In": 3.52}, "lowest_mixture_of_other_formulas": [{"formula": "Sc5Pd2In4", "space_group": "Pbam", "share_of_atoms": 0.55, "formation_energy_eV_per_atom": -0.746, "structure_is_by_analogy": true}, {"formula": "ScPd", "space_group": "Pm-3m", "share_of_atoms": 0.3, "formation_energy_eV_per_atom": -0.908, "structure_is_from": "the Materials Project"}, {"formula": "Sc2In", "space_group": "P6_3/mmc", "share_of_atoms": 0.15, "formation_energy_eV_per_atom": -0.477, "structure_is_from": "the Materials Project"}], "energy_above_that_mixture_meV_per_atom": 87}, "notes_on_the_results": {"notes": ["Another structure of this formula, one from Alexandria in space group P4/mmm too but with its atoms arranged differently, lies 57 meV per atom below the crystal. That structure has a formation energy of −0.725 eV per atom and 20.2 Å³ per atom, and is listed with 4 atoms in its primitive cell. On its own mesh of k-points, that structure's gap is zero in r²SCAN.", "No lower state came from starting with parallel or opposed spins."]}, "run_times": {"relaxation_and_ground_state": ["The learned potential PET-MAD, first guess at the structure, which DFT may not use (4 atoms): 15 s on 4 vCPUs (Intel Xeon).", "r²SCAN single point, 10 runs: from 3 s (4 atoms, 384 k-points, light settings) to 21 s (8 atoms, 192 k-points, spin-polarised, light settings) on 4 vCPUs (Intel Xeon), summing to 1.8 min.", "r²SCAN relaxation (4 atoms, 448 k-points, 6 steps): 9 s on 4 vCPUs (Intel Xeon).", "r²SCAN relaxation (4 atoms, 2,548 k-points, 5 steps): 14 s on 16 vCPUs (Intel Xeon).", "r²SCAN single point with band energies (4 atoms, 512 k-points, bands at 250 k-points): 12 s on 4 vCPUs (Intel Xeon).", "Together these used 13 vCPU-minutes."]}}